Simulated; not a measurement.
{"formula": "CeUO5", "space_group": "C2/c", "property": "electric field gradients and quadrupole couplings", "method": {"name": "r²SCAN", "program": "dft", "known_error": "In our tests on 74 crystals, 83 quadrupole couplings of various elements lay typically 10% from the measured ones, and within 25% four times in five, though small ones can be far off."}, "notes": ["The gradients are for atoms at rest. Vzz is the tensor's principal value of largest size. A coupling is the size of eQVzz/h, for the isotope's tabulated quadrupole moment Q (Stone, IAEA, INDC(NDS)-0833, 2021). A site's number counts its element's sites in the structure's order. The gradients are calculated with harder PAW data than usual, which can change the gradients at elements other than U by about a tenth.", "Spin–orbit coupling is left out, which can move the gradients at and beside Ce and U. In our tests it moved some heavy elements' by next to nothing, and Bi's in Bi₂Se₃ by over half.", "The remaining notes are on the crystal's structure and ground state.", "Where empty 5f levels set the gap, that in r²SCAN can be far narrower than a hybrid functional's, and we haven't tested it against measurement.", "With spin–orbit coupling a gap in r²SCAN is usually too narrow, so it needn't be nearer the real one than the gap without."], "values": {"sites": {"Ce": {"Vzz_1e21_V_per_m2": -11.3, "asymmetry": 0.79}, "U": {"Vzz_1e21_V_per_m2": -49.0, "asymmetry": 0.71, "Vzz_axis": "at 85° to its shortest bond (to O)"}, "O1": {"Vzz_1e21_V_per_m2": -2.54, "asymmetry": 0.08, "isotope": "17O", "quadrupole_coupling_size_MHz": 1.57, "highest_NQR_line_MHz": 0.471}, "O2": {"Vzz_1e21_V_per_m2": -3.04, "asymmetry": 0.15, "isotope": "17O", "quadrupole_coupling_size_MHz": 1.88, "highest_NQR_line_MHz": 0.562}, "O3": {"Vzz_1e21_V_per_m2": 3.19, "asymmetry": 0.42, "isotope": "17O", "quadrupole_coupling_size_MHz": 1.97, "highest_NQR_line_MHz": 0.574}}}, "structure": {"cell": {"a": 9.242, "b": 6.705, "c": 8.06, "beta": 115.82}, "sites": [["Ce", "4e", 0, 0.4642, 0.25], ["U", "4a", 0, 0, 0], ["O", "4e", 0, 0.1136, 0.25], ["O", "8f", 0.0091, 0.3015, 0.9612], ["O", "8f", 0.2402, 0.0187, 0.6249]], "relaxed_in": "r²SCAN", "starting_structure": "a calculated one, made by putting other elements into a structure from the Materials Project or the Crystallography Open Database and relaxing it with the learned potential PET-OMat"}, "ground_state": {"method": "r²SCAN", "program": "dft", "energy_above_hull_meV_per_atom": 47, "magnetic_order": "none"}, "run_times": {"this_property": ["r²SCAN single point with electric field gradients (14 atoms, 192 k-points, 800 eV cutoff): 62 s on 16 vCPUs (Intel Xeon)."]}}